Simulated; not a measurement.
{"formula": "Sc3Al", "space_group": "P6_3/mmc", "property": "magnetic ground state among collinear orders", "method": {"name": "r²SCAN", "program": "dft", "known_error": "On metals with no moment on V to Ni or in an f shell in our tests, it told rightly whether a magnet has a net moment or is an antiferromagnet in 4 of 7, gave moments to 7 of 18 that have no magnetic order, and made weak magnets' moments several times too large. Its competing phases and elements may have used any of our builds. Put on one zero, their energies agreed within 0.13 meV per atom in nine of ten, but about one magnetic run in fifty ended in another state."}, "notes": ["The moments are spins alone, and a site's is that within a sphere whose radius is about 0.4 of its atom's shortest bond.", "The polarisation is averaged over about 0.1 eV.", "r²SCAN can give a metal moments that are too large, or that the real one lacks, and can choose the wrong order."], "caution": "Some of these results are doubtful; see the notes after them.", "structure": {"cell": {"a": 6.301, "c": 5.075}, "sites": [["Sc", "6h", 0.8287, 0.6574, 0.25], ["Al", "2c", "1/3", "2/3", 0.25]], "relaxed_in": "r²SCAN", "starting_structure": "a calculated one from the Materials Project"}, "values": {"magnetic_order": "ferromagnetic", "kind_of_order_is_decided_in_this_method": true, "net_moment_μB_per_formula_unit": 1.64, "magnetisation_T": 0.22, "site_moments_μB": {"Sc": 0.38, "Al": -0.06}, "spin_polarisation_at_fermi_level_percent": 51, "list_of_orders": [{"order": "parallel spins", "energy_meV_per_magnetic_atom": 0}, {"order": "spins opposed in half of the Sc–Sc pairs at 3.15 Å and half at 4.40 Å (0.2 μB on Sc)", "energy_meV_per_magnetic_atom": 8.3}, {"order": "spins opposed in 1/3 of the Sc–Sc pairs at 3.15 Å and 1/3 at 4.40 Å", "energy_meV_per_magnetic_atom": 9.6}, {"order": "spins opposed in none of the Sc–Sc pairs at 3.15 Å and half at 4.40 Å (0.2 μB on only 2/3 of the Sc)", "energy_meV_per_magnetic_atom": 12.2}]}, "ground_state": {"method": "r²SCAN", "program": "dft", "energy_above_hull_meV_per_atom": 0}, "notes_on_the_results": {"notes": ["By their coarse meshes of k-points, the list's energies can be several meV off.", "Learned potentials relaxed some other structures of this formula and put them higher, and DFT didn't calculate them, so one may still be lower.", "This is the lowest state found from eight collinear starts. The list's distances and energies, per Sc, are from rougher runs with fewer k-points, on the structure relaxed from parallel spins. With the two compared states relaxed and with the full k-points, the best other state lies 7.0 meV per Sc higher. The list leaves out the state without moments, which lies at +33."]}}